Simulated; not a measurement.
{"formula": "SrBi2SnO6", "space_group": "R3", "property": "band gap under pressure", "method": {"name": "r²SCAN, from cells of slightly less and more volume with the shape and atoms relaxed, at 0 K", "program": "dft", "known_error": "In our tests of r²SCAN on nine mostly stiff crystals without moments, the gap's dE/d ln V was on average 1.0 eV from the measured one and its dE/dP 7 meV per GPa, though a soft crystal's error per GPa can be many times that."}, "notes": ["The slopes leave out spin–orbit coupling, which can change them.", "The remaining notes are on the crystal's structure and ground state.", "With spin–orbit coupling a gap in r²SCAN is usually too narrow, so it needn't be nearer the real one than the gap without."], "caution": "Some of these results are doubtful; see the notes after them.", "structure": {"cell": {"a": 6.002, "c": 15.032}, "sites": [["Sr", "3a", 0, 0, 0], ["Bi", "3a", 0, 0, 0.2215], ["Bi", "3a", 0, 0, 0.7227], ["Sn", "3a", 0, 0, 0.5153], ["O", "9b", 0.0041, 0.4045, 0.7881], ["O", "9b", 0.0768, 0.6665, 0.281]], "relaxed_in": "r²SCAN", "starting_structure": "a calculated one from the Alexandria database"}, "values": {"gap_slope_with_pressure_meV_per_GPa": null, "gap_slope_with_log_volume_eV": null, "least_direct_gap_slope_with_log_volume_eV": 0.3, "hydrostatic_bulk_modulus_GPa": 67.3}, "ground_state": {"method": "r²SCAN", "program": "dft", "energy_above_hull_meV_per_atom": 87, "band_gap_eV": 3.39, "band_gap_with_spin_orbit_eV": 2.82, "magnetic_order": "none"}, "notes_on_the_results": {"notes": ["With 2% less and more volume (steps of 0.02 in ln V), and the shape and atoms relaxed, the pressure changes by +1.51 and −1.18 GPa, which is a bulk modulus of 67.3 GPa. Each 1% of volume changes a by 0.18% and c by 0.63%.", "The r²SCAN gap changes by +6 meV when squeezed and by +6 meV when stretched. Those make no single slope. The squeezed side alone gives a dE/d ln V of −0.28 eV and the stretched side 0.31, and neither counts as a result.", "The least direct gap changes by −3 meV when squeezed and by +9 meV when stretched, so its dE/d ln V is 0.30 eV and its dE/dP is −4.4 meV per GPa. The two sides differ, so that slope is rough.", "In this method a strain lowers the structure's energy, so it is mechanically unstable, and these results are for it with its symmetry kept.", "A slope of under 1 eV in the volume is within the method's error, so even its sign is unsure.", "The remaining notes are on the crystal's structure and ground state.", "Without spin–orbit coupling, a wide gap in r²SCAN of an oxide of Bi is typically within about 10% of the measured edge of absorption."]}, "run_times": {"this_property": ["r²SCAN relaxation in a fixed cell, 5 runs (10 atoms, 6×6×6 k-mesh): from 10 s (3 steps) to 27 s (7 steps) on 16 vCPUs (AMD EPYC), summing to 87 s.", "r²SCAN single point with band energies, 3 runs (10 atoms, 4×4×4 k-mesh, bands at 44 k-points): 14 to 17 s each on 4 vCPUs (AMD EPYC), summing to 48 s.", "Together these used 26 vCPU-minutes."]}}